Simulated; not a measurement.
{"property": "core-level binding energies and their shifts (XPS)", "surface": "β-Si₃N₄(0001) with 6.0 NH₂ and 6.0 NH per nm²", "species": "What this step leaves on the surface.", "step": "First ligand exchange, on β-Si₃N₄(0001) with 6.0 NH₂ and 6.0 NH per nm²: SiHCl₃ binds at N–H and loses Cl as HCl", "equation": "N–H* + SiHCl₃ → N–SiHCl₂* + HCl", "notation": "A star marks what is bound to the surface.", "molecules": ["SiHCl₃, trichlorosilane (TCS)", "HCl, hydrogen chloride"], "structure_from": "r²SCAN+rVV10 in our DFT code relaxed it, after a search with a learned potential. In that functional the step's energy is -0.16 eV, where a negative one is downhill. That doesn't show that the step occurs, and the product may have lower forms.", "series": ["Core levels after a step on several surfaces: SiHCl₃ binds at X–H and loses Cl as HCl, changing the surface", "Core levels after a step on β-Si₃N₄(0001) with 6.0 NH₂ and 6.0 NH per nm²: SiHL₃ binds at N–H and loses L as HL, changing the ligand L", "Core levels after a step on β-Si₃N₄(0001) with 6.0 NH₂ and 6.0 NH per nm²: a precursor of Si binds at N–H and loses Cl as HCl, changing the rest of the precursor", "Core levels after a step on β-Si₃N₄(0001) with 6.0 NH₂ and 6.0 NH per nm²: SiHCl₃ binds at N–H and loses L as HL, changing which ligand L reacts", "Core levels after a step on β-Si₃N₄(0001) with 6.0 NH₂ and 6.0 NH per nm²: SiHCl₃ loses one Cl after another, the first as it arrives from the gas, changing the number of ligands already lost"], "slab": "The slab was cut from the bulk crystal, with five atomic planes. Its lowest layers are held at the bulk's places, and their cut bonds are capped with H. Its top was annealed with the learned potential PET-MAD-S 1.6, and r²SCAN+rVV10 then chose among several forms. Here its cell has 46 Si, 69 N, 45 H and 2 Cl in all, on 1.50 nm², which makes 0.67 of the added species per nm². The crystal's own narrow channels run straight through the slab, to its held back.", "definition": "A binding energy is the energy that takes one electron out of that atom's core shell, with the other electrons relaxed and the nuclei held, as in the main line of an X-ray photoelectron spectrum (XPS). It counts from the clean face's vacuum level, with the substrate's own lines held where they are on the clean face, as spectra are aligned in practice. A measured spectrum counts from the sample's Fermi level, and so lies several eV lower, so it's the distances between the lines here, the substrate's included, that compare with one. A shift is this line less the other, so that a positive one is a higher binding energy. Its initial-state part is the change in the depth of the shell's Kohn–Sham level without a hole, and its final-state part is the rest, which is negative where the hole is better screened. Satellites, multiplets and vibrations are left out.", "method": "Plane-wave PAW DFT in VASP 6.6.1, in r²SCAN, HSE06 and PBEsol, all on that one structure, with a cutoff of 450 eV, real-space projectors, Gaussian smearing of 0.05 eV, the Γ point, and the Coulomb kernel cut off across the vacuum. The PAW files are Si_GW, N_GW, H and Cl_GW. Each energy is the difference of two self-consistent total energies, with and without the hole (ΔSCF). The hole is spherical and has no spin, and the rest of the core is frozen. The runs have no spin. The electron leaves the slab. Our own classical correction turns the thin slab, with a hole in every cell, into a thick solid with one hole. It treats the hole as a charge in a layered dielectric (after Komsa and Pasquarello, Phys. Rev. Lett. 110, 095505, 2013), whose permittivity is the slab's own answer to a field in r²SCAN. With a hole the bands' fillings are held, with few or no empty bands, so VASP's warnings of too few bands and of their order are expected. The energy is minimised until a step gains under 3 meV, or for at most 16 steps (twice, if those still gain over 30), in PBEsol from the ground state's orbitals, and then in each other functional from the last one's. That aims at the state which grows out of the ground state, though where the hole pulls an empty level down, electrons can drift into it. Charges are Bader's, from critic2, and count the hole's own. They're only a rough guide to a shift, since a hole makes its atom's basin swell, and the border between two atoms of one element moves easily. So a species' gain of Bader electrons overstates what the hole draws from the slab, most of all where its atom is bonded to the surface. A bond here is a distance within about 0.4 Å of the sum of two covalent radii. For H that is 0.3 Å, so a line's fragment may be named without an H that bridges to the surface.", "scale": "The calculation gives only differences, so each functional is made to match one measured line of each element, which no shift depends on: Si 2p3/2 at 107.1 eV in SiH4 gas (our estimate from the 107.3 eV that Ozaki et al., 2016 give for Si 2p, which we take for the doublet's centre); Cl 2p3/2 at 207.39 eV in HCl gas (as given by Beach, 1985); N 1s at 405.52 eV in NH3 gas (as given by Jana and Herbert, 2023).", "known_errors": "Our lab check was on OH, water and small molecules on oxides, half of them on TiO₂. r²SCAN missed 14 measured shifts between two lines of one element in one sample by 0.30 eV on average, or 11% of their mean size (HSE06 by 0.31 eV and PBEsol by 0.29 eV), and by 1.1 at most, and had the right sign in 14 of the 14 of 0.2 eV or more. It missed 4 distances between lines of unlike elements by 0.34 eV on average, or 0.16% (HSE06 by 0.26 eV and PBEsol by 0.53 eV), and by 0.5 at most. That met our own marks. It had no case like this one, with such a species on this sort of substrate, so these values' errors may be larger. On the molecules by which we chose the PAW files, r²SCAN's shifts differed on average from those of all-electron PySCF, whose whole core relaxes, by 0.18 eV for Si (7%; 6 molecules; 0.11 eV in the final-state part alone), 0.09 eV for Cl (3%; 7 molecules; 0.03 eV in the final-state part alone) and 0.04 eV for N (1%; 8 molecules; 0.02 eV in the final-state part alone). In tests on a few insulators and semiconductors, a line moved by 0.03 eV on average and 0.16 at most with the holes twice as far apart, at the same coverage (21 holes, in PBEsol); by 0.03 eV on average and 0.10 at most with a thicker slab (9 holes, in PBEsol); by 0.01 eV on average and 0.08 at most with a finer k-mesh (15 holes, in PBEsol); by 0.03 eV on average and 0.13 at most with a cutoff of 600 eV and exact projectors (9 holes, in r²SCAN). Between our thin slabs of one compound, the distance of the substrate's own lines from each other varies by up to about 0.4 eV (0.7 in SrTiO₃). No shift of a surface species from a free molecule was checked against measurements, and such a one also has the error of the face's vacuum level. The lines are for this coverage, and include the field of the species in the other cells. In three PBEsol tests outside metals, a quarter of the coverage moved a line by 0.14 to 0.37 eV, or 14 to 27% of the species' change to the vacuum level. A line also depends on its structure: bonds 0.02 Å shorter moved one molecule's Hf 4f by 0.22 eV.", "substrate": {"about": "Its own lines are of a hole on one atom near the clean slab's middle, which is only 4 Å under its outermost atoms, moved by their initial-state shifts to the mean of that element's atoms there.", "binding_energy_eV": {"Si 2p3/2": {"r²SCAN": 104.67, "HSE06": 104.68, "PBEsol": 104.55}, "N 1s": {"r²SCAN": 400.42, "HSE06": 400.44, "PBEsol": 400.55}}, "standard_deviation_of_those_atoms'_levels_in_r²SCAN_eV": {"Si": 0.05, "N": 0.1}, "electronic_permittivity_in_the_slab's_middle_in_r²SCAN": 4.1, "change_of_the_vacuum_level_from_the_clean_face's_in_r²SCAN_eV": 0.61}, "lines": [{"line": "Si 2p3/2", "atom": "Si1", "which_is": "Si in Cl2HSi, bonded to H and 2 Cl, and to N of the surface", "atoms_like_it_with_itself": 1, "bond_lengths_ang": {"H": [1.47], "Cl": [2.06, 2.07], "surface N": [1.67]}, "height_over_the_clean_face's_outermost_heavy_atom_ang": 1.6, "binding_energy_eV": {"r²SCAN": 106.66, "HSE06": 106.72, "PBEsol": 106.48}, "shifts": [{"from": "the substrate's own line", "eV": {"r²SCAN": 1.99, "HSE06": 2.04, "PBEsol": 1.93}, "initial-state_part_in_r²SCAN_eV": 1.6, "final-state_part_in_r²SCAN_eV": 0.39}, {"from": "free SiHCl3's Si bonded to H and 3 Cl", "eV": {"r²SCAN": -2.88, "HSE06": -2.88, "PBEsol": -2.9}, "initial-state_part_in_r²SCAN_eV": -1.79, "final-state_part_in_r²SCAN_eV": -1.09}], "in_r²SCAN": {"bader_charge_without_and_with_the_hole_e": [2.89, 2.41], "species'_gain_of_bader_electrons_with_the_hole": 0.37, "correction_for_the_hole's_images_already_included_eV": 2.33}}, {"line": "Cl 2p3/2", "atom": "Cl2", "which_is": "Cl in Cl2HSi, bonded to Si", "atoms_like_it_with_itself": 2, "bond_lengths_ang": {"Si": [2.07]}, "height_over_the_clean_face's_outermost_heavy_atom_ang": 2.3, "binding_energy_eV": {"r²SCAN": 204.24, "HSE06": 204.22, "PBEsol": 204.19}, "shifts": [{"from": "free SiHCl3's Cl bonded to Si", "eV": {"r²SCAN": -2.36, "HSE06": -2.38, "PBEsol": -2.4}, "initial-state_part_in_r²SCAN_eV": -1.25, "final-state_part_in_r²SCAN_eV": -1.11}], "in_r²SCAN": {"bader_charge_without_and_with_the_hole_e": [-0.77, 0.01], "species'_gain_of_bader_electrons_with_the_hole": 0.14, "correction_for_the_hole's_images_already_included_eV": 2.39}}, {"line": "N 1s", "atom": "N3", "which_is": "surface N bonded to H and Si, and to Si of the species", "atoms_like_it_with_itself": 1, "bond_lengths_ang": {"H": [1.03], "Si": [1.74], "species Si": [1.67]}, "hydrogen_bonds": ["donated to N, 1.90 Å from the H"], "height_over_the_clean_face's_outermost_heavy_atom_ang": 0.0, "binding_energy_eV": {"r²SCAN": 401.68, "HSE06": 401.7, "PBEsol": 401.74}, "shifts": [{"from": "the substrate's own line", "eV": {"r²SCAN": 1.26, "HSE06": 1.26, "PBEsol": 1.19}, "initial-state_part_in_r²SCAN_eV": 0.81, "final-state_part_in_r²SCAN_eV": 0.45}], "in_r²SCAN": {"bader_charge_without_and_with_the_hole_e": [-2.04, -1.61], "correction_for_the_hole's_images_already_included_eV": 2.16}}], "agreement_of_the_functionals": {"shifts_whose_sign_they_agree_on": 4, "shifts_whose_sign_they_disagree_on": 0, "their_mean_span": "0.06 eV, or 3% of the shifts' mean size"}, "clean_face's_top_atoms'_binding_energies_in_r²SCAN_eV": ["N bonded to 2 H and Si, 0.0 Å deep: 402.16", "Si bonded to 4 N, 1.4 Å deep: 104.83", "N bonded to H and 2 Si, 1.5 Å deep: 400.95", "N bonded to 3 Si, 1.2 Å deep: 400.59", "Si bonded to 4 N, 2.9 Å deep: 104.71", "N bonded to 3 Si, 2.9 Å deep: 400.64"], "structure": {"about": "In Å, with z along the outward normal. The atoms with lines are numbered, and the rest of the species and the slab's nearest atoms follow.", "cell_ang": [[13.158, 0.0, 0.0], [-6.579, 11.395, 0.0], [0.0, 0.0, 22.0]], "atoms": ["Si1 0.00 0.00 0.00", "Cl2 1.95 0.13 0.68", "N3 -0.11 -0.46 -1.60", "H -0.60 1.31 0.28", "Cl -0.92 -1.40 1.20", "H -0.19 -1.47 -1.80", "Si -0.54 0.46 -3.01", "H -1.44 3.10 -0.73", "H 2.19 0.06 -2.35", "N 0.13 2.03 -2.81", "N 0.13 -2.85 -3.07", "N -2.23 0.67 -3.09", "N -0.12 -0.40 -4.45", "H 0.93 -2.98 -2.44", "H 4.03 0.28 -1.39", "H 1.87 2.82 -0.72", "N -1.92 3.33 -1.58", "H -2.58 1.34 -2.40", "N 2.50 0.69 -3.08", "H -3.32 -0.46 -1.44", "Si 0.61 -1.97 -4.46", "N 4.66 -0.48 -1.58"]}, "run_times": ["the ground state of a slab in VASP, in PBEsol and then r²SCAN and then HSE06, with its answer to a field (162 atoms): 1,864 s on 16 vCPUs (AMD EPYC).", "a core hole of a slab in VASP, in PBEsol and then r²SCAN and then HSE06, 3 runs (162 atoms): 867 to 1,199 s each on 16 vCPUs (AMD EPYC)."]}